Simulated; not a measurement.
{"formula": "Sc2Mg3Pt4", "space_group": "C2/m", "property": "relaxed structure and formation energy", "method": {"name": "r²SCAN", "program": "our DFT code", "known_error": "On alloys and other crystals with few anions or none in our tests, it missed measured formation enthalpies by 0.05 eV per atom and volumes by 1.5% on average. Its competing phases and elements may have used any of our builds. Put on one zero, their energies agreed within 0.13 meV per atom in nine of ten, but about one magnetic run in fifty ended in another state."}, "notes": ["A learned potential took the relaxation's first steps, and DFT finished it. No distortion of lower symmetry was looked for, except any that an order of spins or orbitals brings, so the crystal may be unstable against one.", "The values with spin–orbit coupling rest on a further run, with no atom moved. All the others leave it out. In our tests on six compounds, our DFT code and VASP differed by 0.01 eV per atom on average in the coupling's effect on the formation energy.", "The hull is built from a list of measured and predicted phases of these elements, in the same method. Most of those were relaxed by a learned potential and then loosely by DFT, which in a few left the potential's cell as it was.", "In our tests the cohesive energies of 22 transition metals missed by 0.4 eV per atom on average, and a compound carries its elements' errors in proportion.", "The states at the Fermi level are averaged over about 0.1 eV.", "A label such as Mg1 counts that element's sites, in the structure's order.", "The formation energy is relative to hcp Sc (ferromagnetic in r²SCAN, unlike the real metal; the moments lower that metal by about 40 meV per Sc atom), hcp Mg and fcc Pt.", "Our list of phases has no other structure of this formula, so none was compared."], "structure": {"cell": {"a": 8.299, "b": 4.288, "c": 8.642, "beta": 97.75}, "sites": [["Sc", "4i", 0.3296, 0, 0.7889], ["Mg", "2a", 0, 0, 0], ["Mg", "4i", 0.3434, 0, 0.4286], ["Pt", "4i", 0.0143, 0, 0.3321], ["Pt", "4i", 0.3343, 0, 0.1108]], "relaxed_in": "r²SCAN", "before_relaxation": {"source": "a calculated one from the Alexandria database", "space_group": "C2/m", "cell": {"a": 8.35, "b": 4.326, "c": 8.677, "beta": 97.99}, "sites": [["Sc", "4i", 0.3291, 0, 0.7886], ["Mg", "2a", 0, 0, 0], ["Mg", "4i", 0.343, 0, 0.4294], ["Pt", "4i", 0.0145, 0, 0.3325], ["Pt", "4i", 0.3347, 0, 0.1109]]}}, "values": {"formation_energy_eV_per_atom": -0.992, "energy_above_hull_meV_per_atom": 54, "cohesive_energy_eV_per_atom": 4.98, "band_gap_eV": 0.0, "states_at_fermi_level_per_eV_per_atom": 0.3, "unenhanced_sommerfeld_coefficient_mJ_per_K2_per_mol_of_atoms": 0.71, "density_g_per_cm3": 10.28, "volume_Å3_per_atom": 16.93, "magnetic_order": "none", "formation_energy_with_spin_orbit_eV_per_atom": -0.967, "band_gap_with_spin_orbit_eV": 0.0, "states_at_fermi_level_with_spin_orbit_per_eV_per_atom": 0.28, "dimensions_of_bonding": 3, "is_polar": false, "nearest_neighbours_Å": {"Mg–Mg": 2.72, "Mg–Pt": 2.74, "Sc–Pt": 2.74}, "neighbours": {"Sc": "7 Pt at 2.74 to 2.90 Å and 5 Mg (2 at 3.04, 2 at 3.08 and 1 at 3.13 Å)", "Mg1": "8 Pt (4 at 2.79, 2 at 2.81 and 2 at 2.86 Å) and 4 Sc at 3.04 Å", "Mg2": "3 Mg (1 at 2.72 and 2 at 3.01 Å), 6 Pt (4 at 2.74 to 2.76 and 2 at 3.10 Å) and 3 Sc (2 at 3.08 and 1 at 3.13 Å)", "Pt1": "6 Mg at 2.75 to 3.10 Å, 3 Sc (2 at 2.78 and 1 at 2.90 Å) and 3 Pt (1 at 2.94 and 2 at 3.12 Å)", "Pt2": "4 Mg (1 at 2.74, 2 at 2.79 and 1 at 2.81 Å), 4 Sc (2 at 2.74, 1 at 2.78 and 1 at 2.81 Å) and 4 Pt (2 at 3.08 and 2 at 3.12 Å)"}, "lowest_mixture_of_other_formulas": [{"formula": "ScMgPt2", "space_group": "P4/mmm", "share_of_atoms": 0.444, "formation_energy_eV_per_atom": -1.14, "structure_is_from": "OQMD"}, {"formula": "Mg2Pt", "space_group": "I4/mcm", "share_of_atoms": 0.333, "formation_energy_eV_per_atom": -0.739, "structure_is_from": "the Materials Project"}, {"formula": "ScPt", "space_group": "Cmcm", "share_of_atoms": 0.222, "formation_energy_eV_per_atom": -1.32, "structure_is_from": "OQMD"}], "energy_above_that_mixture_meV_per_atom": 54}, "notes_on_the_results": {"notes": ["The ScPt in the mixture lies 15 meV per atom below a measured form, which is in space group Pm-3m (COD 1523662).", "No lower state came from starting with parallel or opposed spins.", "Its electrons could fill whole bands, but these overlap the next by at least 1.61 eV."]}, "run_times": {"relaxation_and_ground_state": ["The learned potential PET-MAD, first guess at the structure, which DFT may not use (9 atoms): 14 s on 4 vCPUs (AMD EPYC).", "Our DFT code, r²SCAN single point, 3 runs (9 atoms): from 12 s (72 k-points, spin-polarised) to 14 s (240 k-points, light settings) on 4 vCPUs (AMD EPYC), summing to 38 s.", "Our DFT code, r²SCAN single point, 9 runs: from 8 s (9 atoms, 240 k-points, spin-polarised, light settings) to 32 s (18 atoms, 120 k-points, spin-polarised, light settings) on 16 vCPUs (AMD EPYC), summing to 2.1 min.", "Our DFT code, r²SCAN relaxation (9 atoms, 288 k-points, 5 steps): 10 s on 16 vCPUs (AMD EPYC).", "Our DFT code, r²SCAN single point with band energies (9 atoms, 300 k-points, bands at 390 k-points): 13 s on 16 vCPUs (AMD EPYC).", "Our DFT code, r²SCAN single point with density of states (9 atoms, 144 k-points, 1,152-point k-mesh for the density of states): 9 s on 16 vCPUs (AMD EPYC).", "Our DFT code, r²SCAN+SOC single point with density of states (9 atoms, 144 k-points, 1,152-point k-mesh for the density of states): 29 s on 16 vCPUs (AMD EPYC).", "Together these used 54 vCPU-minutes."]}}